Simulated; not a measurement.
{"formula": "BaNiRu2O8", "space_group": "C2/m", "property": "dielectric response", "method": {"name": "r²SCAN+U (U = 2.4 eV on Ni) finite displacements for the vibrations and the Born charges, by forces and Berry phases, and HSE06 perturbation theory for the electronic permittivity, at 0 K, in its magnetic order", "program": "dft", "known_error": "In our tests of this method on magnetic insulators in which HSE06 gave a value, most of them with a U, the electronic permittivity was typically 5% from the measured one (12 crystals, whose mean errors reached 10%), and the static one typically 7% (15, many measured at room temperature, whose mean errors reached 21%), but no tested crystal had a moment on a 4d or 5d metal."}, "notes": ["Perturbation theory here doesn't take r²SCAN with spin, so the electronic permittivity is HSE06's, on the same structure.", "The indices and the reflectance, at normal incidence, hold well below the gap and above the vibrations, and the polarisability is by Clausius and Mossotti's relation. A single permittivity is a mean over directions, and the single index and the reflectance follow from the mean electronic permittivity. The principal indices are listed lowest first, and the birefringence is their spread.", "Tensors have x along a and y in the plane of a and b, and a Born tensor is that of the atom at its site's listed position, with a row for each direction of the field. An element's sites are numbered in the structure's order.", "The listed frequencies are harmonic, at Γ and transverse, with each degenerate set given once, and a negative one is imaginary. Stability away from Γ wasn't calculated.", "The remaining notes are on the crystal's structure and ground state.", "r²SCAN+U can choose the wrong magnetic order, or give one to a crystal that really has none."], "caution": "Some of these results are doubtful; see the notes after them.", "structure": {"cell": {"a": 8.417, "b": 5.719, "c": 7.724, "beta": 95.92}, "sites": [["Ba", "2a", 0, 0, 0], ["Ni", "2c", 0, 0, 0.5], ["Ru", "4i", 0.3833, 0, 0.7008], ["O", "4i", 0.2362, 0, 0.5238], ["O", "4i", 0.3117, 0, 0.9087], ["O", "8j", -0.0007, 0.2408, 0.3038]], "relaxed_in": "r²SCAN+U (U = 2.4 eV on Ni)", "starting_structure": "a calculated one from the Alexandria database"}, "values": {"static_permittivity": null, "electronic_permittivity": 4.05, "ionic_permittivity": null, "refractive_index": 2.01, "principal_refractive_indices": [1.941, 1.995, 2.098], "birefringence": 0.156, "reflectance_below_the_gap": 0.113, "electronic_polarisability_Å3_per_formula_unit": 22.3, "static_permittivity_tensor": null, "electronic_permittivity_tensor": [[3.91, 0, 0.1], [0, 4.4, 0], [0.1, 0, 3.84]], "born_charges_e": [{"site": "Ba", "mean": 3.0, "tensor": [[2.42, 0, 0.58], [0, 3.01, 0], [-0.66, 0, 3.56]]}, {"site": "Ni", "mean": 2.46, "tensor": [[2.42, 0, -0.9], [0, 3.1, 0], [0.5, 0, 1.85]]}, {"site": "Ru", "mean": 3.94, "tensor": [[3.59, 0, 0.23], [0, 4.33, 0], [0.07, 0, 3.92]]}, {"site": "O1", "mean": -1.39, "tensor": [[-1.97, 0, -0.83], [0, -0.73, 0], [-0.91, 0, -1.47]]}, {"site": "O2", "mean": -1.71, "tensor": [[-1.48, 0, 0.53], [0, -1.04, 0], [0.9, 0, -2.61]]}, {"site": "O3", "mean": -1.79, "tensor": [[-1.28, -1.08, 0.12], [-0.98, -2.81, -0.09], [0.01, 0.03, -1.27]]}], "infrared_active_frequencies_cm-1": [-47, 63, 117, 127, 150, 169, 178, 195, 235, 238, 249, 347, 369, 383, 741, 751, 791, 855], "permittivity_that_each_adds": null, "other_optical_frequencies_cm-1": [84, 99, 121, 123, 200, 237, 253, 259, 329, 340, 359, 736, 768, 820, 856], "highest_polar_longitudinal_frequency_cm-1": 878}, "ground_state": {"method": "r²SCAN+U", "program": "dft", "energy_above_hull_meV_per_atom": 88, "magnetic_order": "antiferromagnetic"}, "notes_on_the_results": {"notes": ["The static permittivity is too unsure to count as a result. A vibration at Γ is imaginary, at 47i cm⁻¹, so in r²SCAN+U the crystal would distort, unless zero-point motion or heat holds it. The ions' response holds only at a minimum. Moving the atoms along the vibration at 47i cm⁻¹ would lower the space group to C2. From the electrons and the real vibrations alone, the static permittivity would be 10.8 along b, and from 8.16 to 9.35 in the plane of a and c, with a mean of 9.44. That leaves out a polar vibration that came out imaginary or at zero, so a real crystal's value may be far higher for a field along that vibration's dipole.", "The lowest optical vibration's kinetic energy is 55% O and 42% Ba, and the highest one's 97% O.", "By site, the lowest vibration's kinetic energy is 42% Ba and 38% O2.", "Where the gap without exact exchange is narrow or closed, as it is here, HSE06's electronic permittivity can be far off.", "The structure's symmetry forbids piezoelectricity.", "For comparison, the crystal was relaxed again and calculated wholly in PBEsol, with a U of 6.2 eV on Ni and 3.5 eV on Ru. Its volume there is 0.4% smaller. Its gap on the k-mesh is then 0.79 eV. That gives a mean electronic permittivity of 4.90 and no firm static one, with the lowest vibration at 65i cm⁻¹. That relaxation, and any run in PBEsol with phonons or Berry phases, count in this record's times, but not in its values.", "The remaining notes are on the crystal's structure and ground state.", "The crystal has moments on Ru, which has no U, and in our tests on such compounds the gap in r²SCAN+U was typically a third of HSE06's.", "The ground state leaves out spin–orbit coupling, which is strong on Ru, and can change or remove the moments, and with them the order and any gap."]}, "run_times": {"this_property": ["r²SCAN+U finite-difference Γ-point phonons with their ground state (24 atoms, 64 k-points, spin-polarised): 13 min on 16 vCPUs (Intel Xeon).", "r²SCAN+U single point with Berry-phase polarisation, 23 runs (24 atoms, 192 k-points, spin-polarised): 38 s to 5.0 min each on 16 vCPUs, summing to 52 min.", "HSE06 single point (24 atoms, 24 k-points, spin-polarised): 97 s on 16 vCPUs (Intel Xeon).", "HSE06 DFPT permittivity and Born charges with their ground state (24 atoms, 24 k-points, further k-points of its own for the field's response, spin-polarised): 20 min on 32 vCPUs (Intel Xeon).", "PBEsol+U single point, 4 runs (24 atoms, spin-polarised): from 12 s (15 k-points, light settings) to 30 s (30 k-points) on 4 vCPUs (Intel Xeon), summing to 89 s.", "PBEsol+U single point, 2 runs (24 atoms, 120 k-points, spin-polarised): 36 to 39 s each on 16 vCPUs (Intel Xeon).", "PBEsol+U search for the lowest filling of the orbitals, 2 runs (24 atoms, 9 k-points, spin-polarised, light settings): 27 to 63 s each on 4 vCPUs (Intel Xeon).", "PBEsol+U relaxation (24 atoms, 50 k-points, spin-polarised, 6 steps): 24 s on 16 vCPUs (Intel Xeon).", "PBEsol+U single point with band energies, 2 runs (24 atoms, 120 k-points, spin-polarised): 13 s (bands at 22 k-points) and 1.8 min (bands at 136 k-points) on 16 vCPUs.", "PBEsol+U DFPT Γ-point phonons, permittivity and Born charges with their ground state (24 atoms, 120 k-points, further k-points of its own for the field's response, spin-polarised): 6.3 min on 16 vCPUs (AMD EPYC).", "Together these used 31 vCPU-hours."]}}